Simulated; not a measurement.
{"formula": "Ca6Mg5Al2Si11O36", "space_group": "P1", "property": "refractive index and optical absorption", "method": {"name": "r²SCAN by independent particles, moved to HSE06's gap, without excitons, local fields, phonons or spin–orbit coupling", "program": "dft", "known_error": "In our tests on 54 crystals with direct gaps over 1.2 eV, it missed the refractive index measured below the gap by 3% on average, while Abbe numbers were about a quarter too high, and absorption near the edge was often only half the measured."}, "notes": ["The onsets share the error of HSE06's gap. In our tests on 19 crystals other than halides to which it gave over 6 eV, HSE06 missed the measured gap, mostly an edge of absorption, by 0.65 eV on average, and was usually too narrow.", "The remaining notes are on the crystal's structure and ground state.", "The gap in r²SCAN is typically 20 to 30% too narrow, by our tests."], "values": {"refractive_index_at_long_wavelengths": 1.66, "electronic_permittivity": 2.77, "refractive_index_at_589_nm": 1.68, "refractive_index_at_589_nm_by_polarisation": {"at 41° from c": 1.66, "at 47° from a": 1.68, "at 49° from c": 1.69}, "birefringence_at_long_wavelengths": 0.029, "birefringence_at_589_nm": 0.03, "abbe_number": 75, "onset_of_direct_absorption_at_1_per_μm_eV": 7.06, "onset_above_band_gap_eV": 0.17, "onset_of_direct_absorption_at_10_per_μm_eV": 8.18, "direct_absorption_at_589_nm_per_μm": 0, "efficiency_of_an_ideal_solar_cell_0.5_μm_thick_by_direct_absorption_percent": 0.0}, "structure": {"cell": {"a": 6.576, "b": 6.573, "c": 15.815, "alpha": 78.02, "beta": 78.24, "gamma": 84.58}, "sites": [["Ca", "1a", 0, 0, 0], ["Ca", "1a", 0.0065, 0.997, 0.6689], ["Ca", "1a", 0.6032, 0.3919, 0.5008], ["Ca", "1a", 0.6076, 0.39, 0.8351], ["Ca", "1a", 0.6089, 0.4003, 0.1651], ["Ca", "1a", 1.0034, 0.9996, 0.3335], ["Mg", "1a", 0.2135, 0.7877, 0.5003], ["Mg", "1a", 0.2137, 0.7908, 0.1664], ["Mg", "1a", 0.3958, 0.6062, 0.3334], ["Mg", "1a", 0.3984, 0.61, 0.9982], ["Mg", "1a", 0.3992, 0.6022, 0.6668], ["Al", "1a", 0.2228, 0.7878, 0.8329], ["Al", "1a", 0.6969, 0.8846, 0.8427], ["Si", "1a", 0.1117, 0.3157, 0.4943], ["Si", "1a", 0.1134, 0.3211, 0.1601], ["Si", "1a", 0.1172, 0.3125, 0.826], ["Si", "1a", 0.4985, 0.0779, 0.3399], ["Si", "1a", 0.4992, 0.0807, 0.0081], ["Si", "1a", 0.5047, 0.0759, 0.6759], ["Si", "1a", 0.684, 0.8888, 0.5067], ["Si", "1a", 0.6845, 0.8933, 0.1742], ["Si", "1a", 0.9245, 0.5046, 0.3275], ["Si", "1a", 0.927, 0.503, 0.6606], ["Si", "1a", 0.931, 0.5064, 0.9903], ["O", "1a", 0.1007, 0.671, 0.2974], ["O", "1a", 0.1042, 0.6686, 0.6311], ["O", "1a", 0.1081, 0.6751, 0.9569], ["O", "1a", 0.1911, 0.0862, 0.1901], ["O", "1a", 0.1955, 0.0828, 0.5248], ["O", "1a", 0.2011, 0.0752, 0.8541], ["O", "1a", 0.277, 0.4931, 0.464], ["O", "1a", 0.2771, 0.4969, 0.7992], ["O", "1a", 0.2797, 0.4974, 0.1301], ["O", "1a", 0.3325, 0.9013, 0.3694], ["O", "1a", 0.333, 0.9025, 0.0365], ["O", "1a", 0.3383, 0.8936, 0.7108], ["O", "1a", 0.4084, 0.312, 0.9775], ["O", "1a", 0.409, 0.3052, 0.6452], ["O", "1a", 0.417, 0.3111, 0.3082], ["O", "1a", 0.4866, 0.725, 0.8668], ["O", "1a", 0.5083, 0.7217, 0.5367], ["O", "1a", 0.5086, 0.7265, 0.2029], ["O", "1a", 0.6311, 0.0761, 0.0891], ["O", "1a", 0.6362, 0.0666, 0.4184], ["O", "1a", 0.6547, 0.0721, 0.7466], ["O", "1a", 0.6686, 0.0286, 0.5843], ["O", "1a", 0.6784, 0.0279, 0.2531], ["O", "1a", 0.683, 0.0357, 0.9249], ["O", "1a", 0.6911, 0.5853, 0.358], ["O", "1a", 0.6941, 0.5846, 0.6916], ["O", "1a", 0.6975, 0.5906, 0.017], ["O", "1a", 0.9162, 0.809, 0.1414], ["O", "1a", 0.9176, 0.8077, 0.4767], ["O", "1a", 0.9367, 0.3675, 0.2486], ["O", "1a", 0.9363, 0.3642, 0.5825], ["O", "1a", 0.9474, 0.3571, 0.9158], ["O", "1a", 0.9552, 0.8034, 0.8108], ["O", "1a", 0.9728, 0.3268, 0.4158], ["O", "1a", 0.9738, 0.3387, 0.0814], ["O", "1a", 0.9772, 0.3268, 0.749]], "relaxed_in": "r²SCAN", "starting_structure": "a calculated one from the Materials Project"}, "ground_state": {"method": "r²SCAN", "program": "dft", "energy_above_hull_meV_per_atom": 5, "magnetic_order": "none"}, "notes_on_the_results": {"notes": ["Every transition is moved up by 1.05 eV, which makes the least direct gap 6.89 eV, as in HSE06. That is also its band gap. The calculated cell is nearly 3 copies of a smaller one, whose bands it folds together, so the least direct gap here may be an indirect gap of that smaller cell.", "The transition across r²SCAN's least direct gap, at Γ in this cell's folded zone, is weak: its Kane energy 2|p|²/m is 0.70 eV, as a mean over polarisations. The first transition at that point whose mean Kane energy is 1 eV or more lies 0.78 eV higher.", "Some polarisation reaches 1 per μm at 6.94 eV, and at 7.52 eV all of them do, a spread of 0.57 eV. The first polarisation lies at 38° from c and the last at 37° from a, 82° apart.", "Up to 14 eV, the mean ε₂, smoothed by 0.1 eV, has a peak of 3.6 at 10.8 eV."]}, "run_times": {"this_property": ["HSE06 single point with band energies (60 atoms, 9 k-points, bands at 7 k-points): 88 s on 16 vCPUs (AMD EPYC).", "r²SCAN single point with independent-particle optics (60 atoms, 32 k-points, 16-point k-mesh for the optics, 380 bands, k·p interpolation between the k-points): 5.6 min on 16 vCPUs (Intel Xeon).", "r²SCAN single point with independent-particle optics (60 atoms, 32 k-points, 1 k-point for the optics, 139 empty bands): 75 s on 16 vCPUs (AMD EPYC).", "Together these used 2.2 vCPU-hours."]}}